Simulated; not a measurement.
{"property": "adsorption energy", "adsorbate": "BF3", "adsorbate_name": "boron trifluoride", "adsorbate_formula": "BF3", "surface": "bare NiAl(110)", "series": ["Adsorption of compounds of B on bare NiAl(110), changing the ligands", "Adsorption of the compounds MF3 on bare NiAl(110), changing the central atom M", "Adsorption of BF3 on bare silicides and aluminides, changing the compound"], "definition": "The energy of the slab with one adsorbate, less those of the relaxed clean slab and the free adsorbate, so that a negative one means binding. It has no zero-point, thermal or spin–orbit term.", "method": "Plane-wave PAW DFT, with a dipole correction and Gaussian smearing of 0.2 eV, extrapolated to none. r²SCAN+rVV10 relaxed the slabs at a cutoff of 570 eV with a shifted 2×2 mesh, and their energies are single points with a Γ-centred 3×3 mesh. rev-vdW-DF2 and vdW-DF2 each relaxed the lowest structure and its references again, with no search of its own (so a looser form may be lower in it) and with the slab scaled to its own lattice, at 510 eV (570 for vdW-DF2). The free adsorbate is in a box, at Γ with 0.01 eV of smearing. The DFT code's cutoffs are the middle of a smooth edge, and its single points have its search for lower electronic states. The slab's runs have no spin.", "slab": "The slab was cut from the bulk crystal, with 4 atomic layers. The lowest 2 are held at the bulk's places. Its cell has 32 Ni and 32 Al, and one adsorbate on one side, which is 1.08 per nm².", "search": "The learned potential PET-MAD with D3 and another learned potential proposed poses from 208 starts and 48 further moves. DFT took a few steps in 10 trials, and went on to relax 4. The search was for the whole molecule, and didn't look for its reactions, whose products may lie much lower. Starts were put in contact, so a barrier may lie between the gas and a structure here.", "known_errors": "Against 16 measured energies of NH₃ and small organic molecules on Cu, Ag, Au and Pt, r²SCAN+rVV10 failed our check. It missed them by 0.22 eV on average (31% of their mean), always binding too strongly, and changes between like cases by 0.22 eV (42%). The other methods' errors in the energies were 11% in rev-vdW-DF2, 34% in vdW-DF2 and 55% in RPBE (4 cases). None of those adsorbates had B or F. Against the RPA on its own structures, on Cu, Ru, Mo and TiN, r²SCAN+rVV10 bound molecules more strongly by 0.42 eV on average (44%, in 38 cases), and atoms and radicals by 0.45 eV (12%, in 17). rev-vdW-DF2 did so by 21% and 13%. In 70 random cases, two searches that were at least as thorough as this one differed by over 0.05 eV in five (by up to 1.2 eV, or about 50%), and in a sixth only one of them found a minimum with the molecule whole. So a lower structure is missed in a few per cent or more. In 25 cases, 1.3 to 2 times the area moved the energy by 0.02 eV on average (1%), and 0.19 at most. On ten metallic faces two more held layers moved CO's and O's energies by 0.06 eV on average (2%), and by 0.13 at most.", "adsorption_energy_eV": {"r²SCAN+rVV10": -0.36, "rev-vdW-DF2": -0.22, "vdW-DF2": 0.11}, "agreement": "The functionals disagree on the sign, which is negative only in r²SCAN+rVV10 and rev-vdW-DF2. They span 0.47 eV, or 131% of r²SCAN+rVV10's value.", "in_r²SCAN+rVV10": {"geometry": {"about": "A bond here is a distance within 0.4 Å of the sum of two covalent radii, or 0.3 Å with H.", "binding": "Its B is bonded to 1 Ni of the surface; 2 of its F are each bonded to 1 Al of the surface.", "bonds_to_the_surface": {"adsorbate B (which had bonds to 3 F) to surface Ni": {"ang": [2.07], "bond_index_ICOBI": [0.47]}, "adsorbate F (which had bonds to 1 B) to surface Al": {"ang": [1.9, 1.9], "bond_index_ICOBI": [0.27, 0.27]}}, "height_of_its_lowest_B_over_the_outermost_Al_and_Ni_ang": 1.87, "its_most_changed_bonds_free_and_adsorbed_ang": {"B–F": [[1.311, 1.511], [1.311, 1.51], [1.311, 1.331]]}, "angles_free_and_adsorbed_deg": {"at its bonded B": [[120.0, 120.0, 120.0], [99.8, 108.9, 109.0]]}, "largest_move_in_the_slab_but_for_H_ang": {"Al": 0.11}, "shortest_distance_to_its_periodic_images_ang": 7.8}, "parts_of_the_energy_eV": {"straining_the_slab": 0.11, "straining_the_adsorbate": 3.15, "joining_the_two_in_those_shapes": -3.62}, "rVV10's_term_within_the_whole_eV": -0.23, "bader_charges_e": {"net_on_the_adsorbate's_atoms": -0.91, "at_its_closest_bonds_before_and_after": {"adsorbate B (which had bonds to 3 F)": [2.51, 1.78], "surface Ni": [-1.81, -1.78], "adsorbate F (which had bonds to 1 B)": [-0.84, -0.92], "surface Al": [1.51, 1.87]}}, "dipole_of_the_free_adsorbate_debye": 0.0, "work_function_clean_and_covered_eV": [4.87, 5.24], "d_band_centre_of_the_clean_site_from_the_fermi_level_eV": {"Ni": -1.65}, "vibrations": {"about": "Harmonic and unscaled. The slab is fixed but for atoms bonded to the adsorbate (unless 6.5 or more times as heavy as their partner), so some modes are partly the slab's. The zero-point change is with all of it fixed. The adsorbed list has only modes with over 12% of their kinetic energy on the adsorbate. Modes against the surface are rough, and those under 100 cm⁻¹ aren't listed.", "free_per_cm": [1465, 1461, 886, 684, 477, 476], "adsorbed_per_cm": [1225, 706, 697, 558, 400, 389, 364, 324, 277, 256, 218, 154, 153, 136, 118], "change_of_zero_point_energy_on_adsorption_eV": -0.03}, "other_relaxed_structures": [{"binding": "No atom of it is within bonding distance of the surface, and it has no ordinary hydrogen bond.", "energy_from_the_same_zero_eV": -0.26}], "structure": {"about": "In Å, from the slab's nearest atom, with z along the outward normal.", "cell_ang": [[11.43, 0.0, 0.0], [-5.715, 8.082, 0.0], [0.0, 0.0, 23.0]], "adsorbate": ["B 1.47 -1.30 1.68", "F 1.47 -2.16 2.69", "F 2.62 -0.34 1.84", "F 0.31 -0.35 1.84"], "nearest_atoms_of_the_slab": ["Al 0.00 0.00 0.00", "Al 2.94 0.00 0.00", "Ni 1.47 -2.05 -0.25", "Ni -1.45 -2.04 -0.33", "Ni 4.39 -2.04 -0.33", "Ni 1.47 2.01 -0.34", "Al 2.91 -4.04 -0.10", "Al 0.03 -4.04 -0.10", "Ni 4.34 2.02 -0.31", "Ni -1.40 2.02 -0.31", "Al -2.84 0.00 -0.10", "Al 5.78 0.00 -0.10"]}}, "as_the_other_functionals_relaxed_it": {"rev-vdW-DF2": {"lattice_longer_by_percent": 0.8, "bond_from_its_B_to_Ni_ang": 2.08}, "vdW-DF2": {"lattice_longer_by_percent": 2.8, "bond_from_its_B_to_Ni_ang": 2.1}}, "orbital_levels_from_the_vacuum_eV": {"about": "An empty level within 1.2 eV of the vacuum is left out.", "r²SCAN+rVV10": {"free_adsorbate": {"highest_filled": -10.54}}}, "runs_below": "They are those on the slab with its adsorbate, and any that ran out of memory. The references' had like inputs, and are left out with their warnings. The first steps were stopped after six on purpose, which the DFT code can call a failure.", "run_times": ["relaxations with a learned potential, and not DFT (68 atoms): 26 s on one shared H100.", "search for poses with the learned potential PET-MAD-S 1.6.0 and D3 (68 atoms): 642 s on 16 vCPUs (AMD EPYC).", "r²SCAN+rVV10 first steps from several poses in the DFT code, 3 runs (68 atoms): 307 to 1,058 s each on 8 vCPUs (AMD EPYC, Intel Xeon).", "r²SCAN+rVV10 forces at displaced structures, for vibrations, in the DFT code (68 atoms): 1,238 s on 8 vCPUs (AMD EPYC).", "r²SCAN+rVV10 single point, 3 runs (68 atoms): 209 to 1,493 s each on 8 vCPUs (AMD EPYC, Intel Xeon).", "rev-vdW-DF2 relaxation (68 atoms): 75 s on 8 vCPUs (AMD EPYC).", "rev-vdW-DF2 single point (68 atoms): 134 s on 8 vCPUs (Intel Xeon).", "vdW-DF2 relaxation (68 atoms): 319 s on 8 vCPUs (Intel Xeon).", "vdW-DF2 single point (68 atoms): 67 s on 8 vCPUs (AMD EPYC)."]}